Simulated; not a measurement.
{"formula": "Rh3Ir", "space_group": "I4/mmm", "property": "electric field gradients and quadrupole couplings", "method": {"name": "r²SCAN", "program": "dft", "known_error": "These runs use's own PAW data, which differ from the ground state's."}, "notes": ["The gradients are for atoms at rest. Vzz is the tensor's principal value of largest size. A coupling is the size of eQVzz/h, for the isotope's tabulated quadrupole moment Q (Stone, IAEA, INDC(NDS)-0833, 2021). A site's number counts its element's sites in the structure's order.", "Spin–orbit coupling is left out, which can move the gradients at and beside Ir. In our tests it moved some heavy elements' by next to nothing, and Bi's in Bi₂Se₃ by over half."], "caution": "Some of these results are doubtful; see the notes after them.", "structure": {"cell": {"a": 3.809, "c": 7.622}, "sites": [["Rh", "2a", 0, 0, 0], ["Rh", "4d", 0, 0.5, 0.25], ["Ir", "2b", 0, 0, 0.5]], "relaxed_in": "r²SCAN", "starting_structure": "a calculated one from the Materials Project"}, "values": {"sites": {"Rh1": {"Vzz_1e21_V_per_m2": 0.35, "asymmetry": 0.0}, "Rh2": {"Vzz_1e21_V_per_m2": -0.37, "asymmetry": 0.0}, "Ir": {"Vzz_1e21_V_per_m2": -0.46, "asymmetry": 0.0, "Vzz_axis": "along c", "isotope": "191Ir", "quadrupole_coupling_size_MHz": 9.17, "highest_NQR_line_MHz": 4.59}}}, "ground_state": {"method": "r²SCAN", "program": "dft", "energy_above_hull_meV_per_atom": 3, "magnetic_order": "none"}, "notes_on_the_results": {"notes": ["At Ir, a coarser mesh of k-points changes the gradient by 22%.", "By Löwdin's projections in the DFT code, Ir's d orbitals hold 7.82 electrons, and dxy + dx²−y² − (dxz + dyz)/2 − dz² is +0.01, with z along the axis of Vzz. These counts move charge from anions to cations, so they compare only between sites with like neighbours, and to about 0.03 electron. A positive imbalance makes Vzz more positive, but uneven p orbitals, which aren't counted, often outweigh it.", "The gradient at Ir is less sure than the known error says.", "At Rh1 and Rh2, a coarser mesh of k-points may change the gradient by up to a quarter, or by 0.04 × 10²¹ V/m² where it is small."]}, "run_times": {"this_property": ["r²SCAN single point with electric field gradients (4 atoms, 18,000 k-points): 54 s on 4 vCPUs (Intel Xeon).", "r²SCAN single point with electric field gradients on a coarser k-mesh as a check (4 atoms, 7,776 k-points): 64 s on 4 vCPUs (Intel Xeon).", "r²SCAN single point (4 atoms, 3,888 k-points): 18 s on 4 vCPUs (AMD EPYC).", "Together these used 9.1 vCPU-minutes."]}}